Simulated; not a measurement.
{"formula": "CrCoP", "space_group": "P-62m", "property": "Bader charges", "method": {"name": "r²SCAN, with Bader's analysis of the density", "program": "our DFT code", "known_error": "In our tests on over 100 crystals, our DFT code's and VASP's mean charges of an element differed by 0.01 e in the median, and by about 0.3 e at most, in perchlorates, where our DFT code's match a calculation with all the electrons."}, "notes": ["Sites are numbered by element in the order of the structure's list, and are given only where an element's atoms differ by 0.05 e or more.", "A Bader charge is not an oxidation state: in a salt it's usually smaller, and in an alloy it also counts how the atoms share the space.", "Our own script averages the atoms' charges, and gives any maximum of the density on a bond between two like atoms of a non-metal or metalloid to those atoms.", "Electrons between the atoms, as in an electride, count as an atom's unless the density has a maximum there.", "The remaining notes are on the crystal's structure and ground state.", "r²SCAN puts the magnetic metals Cr, Fe and Co too low in energy beside many of their compounds, so one that has been made can seem unstable, most of all where that element is among its competing phases.", "r²SCAN can give a metal moments that are too large, or that the real one lacks, and can choose the wrong order.", "r²SCAN's large moments on Cr made several metals' volumes over 5% too large in our tests."], "caution": "The crystal's structure or ground state is in some doubt; see the notes after the results.", "values": {"mean_charges_e": {"Cr": 1.0, "Co": -0.03, "P": -0.97}, "charges_of_unlike_sites_e": {"P1": -0.88, "P2": -1.01}, "mean_basin_volumes_Å3": {"Cr": 9.5, "Co": 10.5, "P": 14.4}}, "structure": {"cell": {"a": 5.816, "c": 3.524}, "sites": [["Cr", "3f", 0.4125, 0, 0], ["Co", "3g", 0.7459, 0, 0.5], ["P", "1a", 0, 0, 0], ["P", "2d", "1/3", "2/3", 0.5]], "relaxed_in": "r²SCAN", "starting_structure": "a calculated one from the Open Quantum Materials Database"}, "ground_state": {"method": "r²SCAN", "program": "our DFT code", "energy_above_hull_meV_per_atom": 15, "magnetic_order": "antiferromagnetic"}, "notes_on_the_results": {"notes": ["The remaining notes are on the crystal's structure and ground state.", "The crystal lies 15 meV per atom above another structure of this formula, one from the Materials Project in space group Pnma.", "A non-collinear magnetic order, of which none was calculated, is likely to be lower.", "In its magnetic order, a distortion strains the crystal by up to 0.5% and shifts atoms by up to 0.03 Å, which is averaged out in the structure that is given."]}, "run_times": {"this_property": ["Our DFT code, r²SCAN single point with Bader charges (18 atoms, 750 k-points, spin-polarised): 10 min on 16 vCPUs (Intel Xeon)."]}}